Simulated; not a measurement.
{"formula": "Sc2Ru3Ga", "space_group": "R-3m", "property": "Bader charges", "method": {"name": "r²SCAN, with Bader's analysis of the density", "program": "our DFT code", "known_error": "In our tests on over 100 crystals, our DFT code's and VASP's mean charges of an element differed by 0.01 e in the median, and by about 0.3 e at most, in perchlorates, where our DFT code's match a calculation with all the electrons."}, "notes": ["A Bader charge is not an oxidation state: in a salt it's usually smaller, and in an alloy it also counts how the atoms share the space.", "Our own script averages the atoms' charges, and gives any maximum of the density on a bond between two like atoms of a non-metal or metalloid to those atoms.", "Electrons between the atoms, as in an electride, count as an atom's unless the density has a maximum there.", "The remaining notes are on the crystal's structure and ground state.", "r²SCAN can give a metal moments that are too large, or that the real one lacks, and can choose the wrong order."], "caution": "The crystal's structure or ground state is in some doubt; see the notes after the results.", "structure": {"cell": {"a": 5.256, "c": 12.342}, "sites": [["Sc", "6c", 0, 0, 0.3762], ["Ru", "9d", 0.5, 0, 0.5], ["Ga", "3a", 0, 0, 0]], "relaxed_in": "r²SCAN", "starting_structure": "a calculated one from the Alexandria database"}, "values": {"mean_charges_e": {"Sc": 1.55, "Ru": -0.99, "Ga": -0.13}, "mean_basin_volumes_Å3": {"Sc": 11.2, "Ru": 20.4, "Ga": 14.9}}, "ground_state": {"method": "r²SCAN", "program": "our DFT code", "energy_above_hull_meV_per_atom": 42, "magnetic_order": "ferromagnetic"}, "notes_on_the_results": {"notes": ["The remaining notes are on the crystal's structure and ground state.", "The ground state leaves out spin–orbit coupling, which is strong on Ru, and can change or remove the moments, and with them the order and any gap."]}, "run_times": {"this_property": ["Our DFT code, r²SCAN single point with Bader charges (6 atoms, 1,024 k-points, spin-polarised): 45 s on 4 vCPUs (AMD EPYC)."]}}